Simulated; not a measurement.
{"material": "Ag(001) on CaTiO₃(100) (orthorhombic perovskite structure)", "family": "metal films on oxides and halides", "design": {"metal": "Ag(001)", "substrate": "CaTiO3(100)"}, "interface": "Ag(001) on CaTiO₃(100) (orthorhombic perovskite structure)", "metal_structure": "fcc", "model": "A clean film on a clean face, at 0 K. It is strained to a common cell with at least six of its atoms to a layer, and never to a smaller one or a multiple of that, even where the two lattices match, so it usually meets the face at many different sites. The work of adhesion is the work to part them, or twice the metal's surface energy if that is less. The contact angle follows from it by the Young–Dupré equation.", "method": "r²SCAN+rVV10 with PAW at 450 eV, in the DFT code. The learned potential PET-MAD searched for the face's reconstruction and the film's placing, and DFT relaxed the lowest that it found, with the ceramic's lower half held and the film's outer layers rigid. There is no dipole correction. Each material's crystal and surface energy, and an insulator's band edges, were calculated once beforehand, and aren't among this design's timed runs.", "check_against_measurements": {"summary": "The work of adhesion was compared with published wetting, mostly read at second hand (Harding 1970, Ogino 1973, Li 1992, Gladkikh 2015, and others). Nearly all is of liquid drops, whose works were divided by 0.78, the median ratio of the liquids' measured tensions to the calculated surface energies. On 46 pairs, changes were 0.73 J/m² off, against 0.84 for predicting none, but changes of substrate alone were no better than predicting none, and Fe, Co and Ni on silica came out about 1 J/m² too low. So the least change is supported only for a change of metal. A single contact angle, fitted to all pairs, does better, at 0.60. Pairs that reacted in the laboratory were left out, though some are allowed here, such as Ti on MgO. The angle was not scored, and the height and the barrier are unchecked. Three pairs that were found later, on Y₂O₃ and BaTiO₃, were missed by 0.4 to 0.6 J/m², and leave those figures nearly as they are. Only 16 of the listed crystals were compared, so the rest are unchecked, as are films of Sb, Bi and compounds.", "properties": {"work of adhesion": {"bar": "missed, with an error in a change of 0.73 J/m² where at most 0.45 was allowed, and 73% of signs right where 80% were needed", "least_change_taken_as_resolved": "0.8 J/m²"}}, "failed": {"a work of adhesion's change between two substrates": "an error in a change of 0.68 J/m², against a bar of 0.45 and 0.60 for predicting no change"}}, "known_limit": "The work to part is the strained film's, while the metal's surface energy is the unstrained one. The contact angle, the cap on the work of adhesion and any interface energy therefore mix the two, and may be biased where the strain changes the film's area by over 5%, as it does in this cell. The size of that bias wasn't calculated.", "warnings": ["A barrier below about 1 eV may be no barrier at all, since r²SCAN's Fermi level stops near its own conduction edge, which lies up to 0.8 eV below HSE06's.", "There is no Hubbard U, and no spin unless the metal is a magnet, so electrons that pass to the oxide's cations are poorly described."], "work_of_adhesion_J_per_m2": 0.73, "work_to_part_J_per_m2": 0.73, "work_to_part_before_sides_relax_J_per_m2": 0.79, "work_to_part_by_PET_MAD_J_per_m2": 0.42, "given_back_as_sides_relax_J_per_m2": {"film": 0.01, "ceramic": 0.05}, "contact_angle_degrees": 116, "metal_surface_energy_J_per_m2": 1.29, "ceramic_surface_energy_mean_of_both_faces_J_per_m2": 1.37, "first_layer_above_highest_ceramic_atom_angstrom": 2.18, "first_layer_to_nearest_ceramic_atom": {"Ag–O": {"least_angstrom": 2.31, "mean_angstrom": 2.81, "film_atoms": 16, "film_atoms_near_the_least": 5, "near_means_within_angstrom": 0.35}, "Ag–Ca": {"least_angstrom": 3.11, "mean_angstrom": 3.62, "film_atoms": 16, "film_atoms_near_the_least": 4, "near_means_within_angstrom": 0.35}, "Ag–Ti": {"least_angstrom": 3.27, "mean_angstrom": 3.69, "film_atoms": 16, "film_atoms_near_the_least": 9, "near_means_within_angstrom": 0.35}}, "in_the_top_angstrom_of_a_cell_of_the_bare_face": "4 O, 1 Ca and 2 Ti", "area_angstrom2": 122.1, "film_principal_strains": [-0.0153, -0.0666], "angle_as_laid_between_film_shortest_in_plane_bond_and_face_shortest_repeat_degrees": 43.5, "k_mesh": [4, 2, 1], "electron_barrier_with_HSE06_edges_eV": 0.26, "ceramic_HSE06_gap_on_its_mesh_eV": 3.94, "barrier_range_over_the_middle_atoms_eV": 0.42, "barrier_definition": "The bulk's HSE06 conduction edge, lined up on the electrostatic potential at the slab's middle atoms, less the slab's r²SCAN+rVV10 Fermi level. The range is the span of those atoms' line-ups. That span is between single sites of a thin, relaxed slab, and isn't the mean's error. In 173 test designs the innermost atoms alone moved the mean by at most about 0.25 eV.", "bulk_HSE06_and_r2SCAN_edges_seconds_on_16_CPUs": 83, "crystals": ["CaTiO₃ is indexed in Pnma, with a = 5.435 Å, b = 7.608 Å, c = 5.350 Å, as DFT relaxed it. It started from the Crystallography Open Database's entry 1567488, which PET-MAD relaxed first."], "structure_relaxed_by_PET_MAD": {"cell_angstrom": [[-7.608, 0.0, 0.0], [0.0, -16.051, 0.0], [0.0, 0.0, 29.76]], "elements": ["O", "O", "O", "O", "O", "O", "Ca", "Ca", "Ca", "O", "O", "O", "Ti", "Ti", "Ti", "Ti", "Ti", "Ti", "O", "O", "O", "Ca", "Ca", "Ca", "O", "O", "O", "O", "O", "O", "O", "O", "O", "O", "O", "O", "Ca", "Ca", "Ca", "O", "O", "O", "Ti", "Ti", "Ti", "Ti", "Ti", "Ti", "O", "O", "O", "Ca", "Ca", "Ca", "O", "O", "O", "O", "O", "O", "O", "O", "O", "O", "O", "O", "Ca", "Ca", "Ca", "O", "O", "O", "Ti", "Ti", "Ti", "Ti", "Ti", "Ti", "O", "O", "O", "Ca", "Ca", "Ca", "O", "O", "O", "O", "O", "O", "O", "O", "O", "O", "O", "O", "Ca", "Ca", "Ca", "O", "O", "O", "Ti", "Ti", "Ti", "Ti", "Ti", "Ti", "O", "O", "O", "Ca", "Ca", "Ca", "O", "O", "O", "O", "O", "O", "Ag", "Ag", "Ag", "Ag", "Ag", "Ag", "Ag", "Ag", "Ag", "Ag", "Ag", "Ag", "Ag", "Ag", "Ag", "Ag", "Ag", "Ag", "Ag", "Ag", "Ag", "Ag", "Ag", "Ag", "Ag", "Ag", "Ag", "Ag", "Ag", "Ag", "Ag", "Ag", "Ag", "Ag", "Ag", "Ag", "Ag", "Ag", "Ag", "Ag", "Ag", "Ag", "Ag", "Ag", "Ag", "Ag", "Ag", "Ag", "Ag", "Ag", "Ag", "Ag", "Ag", "Ag", "Ag", "Ag", "Ag", "Ag", "Ag", "Ag", "Ag", "Ag", "Ag", "Ag"], "positions_angstrom": [[-3.908, -8.975, 5.5], [-3.908, -3.624, 5.5], [-3.908, -14.325, 5.5], [-7.503, -8.975, 5.5], [-7.503, -3.624, 5.5], [-7.503, -14.326, 5.5], [-1.901, -8.02, 6.242], [-1.901, -2.67, 6.242], [-1.901, -13.371, 6.242], [-5.705, -5.714, 6.15], [-5.705, -0.363, 6.15], [-5.705, -11.064, 6.15], [-7.523, -10.444, 6.456], [-7.523, -5.093, 6.456], [-7.523, -15.794, 6.456], [-3.887, -10.444, 6.456], [-3.887, -5.093, 6.456], [-3.887, -15.794, 6.456], [-1.902, -10.58, 6.401], [-1.902, -5.229, 6.401], [-1.902, -15.93, 6.401], [-5.705, -7.927, 6.592], [-5.705, -2.576, 6.592], [-5.705, -13.277, 6.592], [-3.572, -6.961, 7.515], [-3.572, -1.61, 7.515], [-3.572, -12.311, 7.515], [-0.231, -6.961, 7.515], [-0.231, -1.61, 7.515], [-0.231, -12.311, 7.515], [-4.096, -9.641, 8.074], [-4.096, -4.29, 8.074], [-4.096, -14.991, 8.074], [-7.314, -9.641, 8.074], [-7.314, -4.29, 8.074], [-7.314, -14.991, 8.074], [-1.902, -5.363, 8.905], [-1.902, -0.012, 8.905], [-1.902, -10.713, 8.905], [-5.706, -7.611, 9.055], [-5.706, -2.26, 9.055], [-5.706, -12.962, 9.055], [-0.005, -7.893, 9.106], [-0.005, -2.542, 9.106], [-0.005, -13.243, 9.106], [-3.799, -7.893, 9.106], [-3.799, -2.542, 9.106], [-3.799, -13.243, 9.106], [-1.902, -8.418, 9.19], [-1.902, -3.068, 9.19], [-1.902, -13.769, 9.19], [-5.706, -10.606, 9.478], [-5.706, -5.256, 9.478], [-5.706, -15.957, 9.478], [-3.496, -6.468, 10.292], [-3.496, -1.117, 10.292], [-3.496, -11.818, 10.292], [-0.308, -6.468, 10.292], [-0.308, -1.117, 10.292], [-0.308, -11.818, 10.292], [-4.09, -9.148, 10.808], [-4.087, -3.791, 10.815], [-4.094, -14.496, 10.811], [-7.315, -9.146, 10.806], [-7.318, -3.792, 10.812], [-7.322, -14.497, 10.807], [-1.896, -7.959, 11.54], [-1.907, -2.606, 11.542], [-1.905, -13.309, 11.538], [-5.701, -5.745, 11.841], [-5.708, -0.401, 11.841], [-5.702, -11.112, 11.836], [-7.599, -10.596, 11.933], [-7.6, -5.24, 11.944], [-7.611, -15.947, 11.934], [-3.806, -10.599, 11.934], [-3.802, -5.241, 11.946], [-3.813, -15.948, 11.939], [-1.896, -10.32, 12.028], [-1.896, -4.957, 12.041], [-1.906, -15.667, 12.029], [-5.697, -8.024, 12.095], [-5.706, -2.68, 12.11], [-5.709, -13.388, 12.108], [-3.486, -7.011, 12.974], [-3.497, -1.662, 12.996], [-3.496, -12.374, 12.988], [-0.296, -7.009, 12.98], [-0.31, -1.666, 12.98], [-0.309, -12.377, 12.98], [-4.035, -9.716, 13.582], [-4.042, -4.357, 13.6], [-4.05, -15.063, 13.592], [-7.35, -9.711, 13.578], [-7.359, -4.356, 13.602], [-7.381, -15.062, 13.586], [-1.875, -5.336, 14.484], [-1.921, -16.037, 14.465], [-1.901, -10.693, 14.452], [-5.679, -7.852, 14.535], [-5.71, -2.481, 14.551], [-5.714, -13.215, 14.559], [-0.055, -7.889, 14.542], [-0.085, -2.526, 14.552], [-0.083, -13.239, 14.551], [-3.704, -7.888, 14.54], [-3.738, -2.528, 14.566], [-3.736, -13.238, 14.559], [-1.88, -8.479, 14.837], [-1.903, -3.112, 14.863], [-1.914, -13.823, 14.889], [-5.702, -10.781, 14.882], [-5.681, -5.438, 14.899], [-5.729, -16.123, 14.893], [-3.605, -6.46, 15.638], [-3.659, -1.082, 15.65], [-3.671, -11.777, 15.619], [-0.109, -6.467, 15.646], [-0.164, -1.075, 15.627], [-0.157, -11.771, 15.595], [-10.115, -2.123, 17.814], [-8.143, -0.104, 17.802], [-10.121, -6.1, 17.84], [-8.194, -4.093, 17.863], [-6.256, -2.131, 17.836], [-11.965, -0.052, 17.838], [-10.124, -10.086, 17.906], [-8.214, -8.121, 17.858], [-6.342, -6.111, 17.952], [-12.035, -4.129, 17.861], [-10.029, -14.124, 17.833], [-8.148, -12.08, 17.838], [-6.272, -10.06, 17.965], [-12.028, -8.1, 17.858], [-6.263, -14.14, 17.83], [-11.989, -12.125, 17.845], [-11.98, -2.072, 20.014], [-10.059, -0.081, 19.988], [-11.99, -6.1, 20.038], [-10.1, -4.082, 20.004], [-8.192, -2.082, 19.995], [-6.274, -0.09, 20.006], [-11.979, -10.127, 20.064], [-10.1, -8.105, 20.02], [-8.233, -6.096, 20.036], [-6.293, -4.088, 20.05], [-11.967, -14.131, 20.003], [-10.064, -12.136, 19.998], [-8.197, -10.121, 20.045], [-6.297, -8.094, 20.064], [-8.163, -14.13, 19.996], [-6.268, -12.13, 20.018], [-10.083, -2.09, 22.222], [-8.181, -0.083, 22.222], [-10.083, -6.102, 22.222], [-8.181, -4.096, 22.222], [-6.279, -2.09, 22.222], [-11.985, -0.083, 22.222], [-10.083, -10.115, 22.222], [-8.181, -8.109, 22.222], [-6.279, -6.102, 22.222], [-11.985, -4.096, 22.222], [-10.083, -14.128, 22.222], [-8.181, -12.122, 22.222], [-6.279, -10.115, 22.222], [-11.985, -8.109, 22.222], [-6.279, -14.128, 22.222], [-11.985, -12.122, 22.222], [-11.985, -2.09, 24.26], [-10.083, -0.083, 24.26], [-11.985, -6.102, 24.26], [-10.083, -4.096, 24.26], [-8.181, -2.09, 24.26], [-6.279, -0.083, 24.26], [-11.985, -10.115, 24.26], [-10.083, -8.109, 24.26], [-8.181, -6.102, 24.26], [-6.279, -4.096, 24.26], [-11.985, -14.128, 24.26], [-10.083, -12.122, 24.26], [-8.181, -10.115, 24.26], [-6.279, -8.109, 24.26], [-8.181, -14.128, 24.26], [-6.279, -12.122, 24.26]]}, "structure_relaxed_by_DFT": {"cell_angstrom": [[-7.608, 0.0, 0.0], [0.0, -16.051, 0.0], [0.0, 0.0, 29.76]], "elements": ["O", "O", "O", "O", "O", "O", "Ca", "Ca", "Ca", "O", "O", "O", "Ti", "Ti", "Ti", "Ti", "Ti", "Ti", "O", "O", "O", "Ca", "Ca", "Ca", "O", "O", "O", "O", "O", "O", "O", "O", "O", "O", "O", "O", "Ca", "Ca", "Ca", "O", "O", "O", "Ti", "Ti", "Ti", "Ti", "Ti", "Ti", "O", "O", "O", "Ca", "Ca", "Ca", "O", "O", "O", "O", "O", "O", "O", "O", "O", "O", "O", "O", "Ca", "Ca", "Ca", "O", "O", "O", "Ti", "Ti", "Ti", "Ti", "Ti", "Ti", "O", "O", "O", "Ca", "Ca", "Ca", "O", "O", "O", "O", "O", "O", "O", "O", "O", "O", "O", "O", "Ca", "Ca", "Ca", "O", "O", "O", "Ti", "Ti", "Ti", "Ti", "Ti", "Ti", "O", "O", "O", "Ca", "Ca", "Ca", "O", "O", "O", "O", "O", "O", "Ag", "Ag", "Ag", "Ag", "Ag", "Ag", "Ag", "Ag", "Ag", "Ag", "Ag", "Ag", "Ag", "Ag", "Ag", "Ag", "Ag", "Ag", "Ag", "Ag", "Ag", "Ag", "Ag", "Ag", "Ag", "Ag", "Ag", "Ag", "Ag", "Ag", "Ag", "Ag", "Ag", "Ag", "Ag", "Ag", "Ag", "Ag", "Ag", "Ag", "Ag", "Ag", "Ag", "Ag", "Ag", "Ag", "Ag", "Ag", "Ag", "Ag", "Ag", "Ag", "Ag", "Ag", "Ag", "Ag", "Ag", "Ag", "Ag", "Ag", "Ag", "Ag", "Ag", "Ag"], "positions_angstrom": [[-3.908, -8.975, 5.5], [-3.908, -3.624, 5.5], [-3.908, -14.325, 5.5], [-7.503, -8.975, 5.5], [-7.503, -3.624, 5.5], [-7.503, -14.326, 5.5], [-1.901, -8.02, 6.242], [-1.901, -2.67, 6.242], [-1.901, -13.371, 6.242], [-5.705, -5.714, 6.15], [-5.705, -0.363, 6.15], [-5.705, -11.064, 6.15], [-7.523, -10.444, 6.456], [-7.523, -5.093, 6.456], [-7.523, -15.794, 6.456], [-3.887, -10.444, 6.456], [-3.887, -5.093, 6.456], [-3.887, -15.794, 6.456], [-1.902, -10.58, 6.401], [-1.902, -5.229, 6.401], [-1.902, -15.93, 6.401], [-5.705, -7.927, 6.592], [-5.705, -2.576, 6.592], [-5.705, -13.277, 6.592], [-3.572, -6.961, 7.515], [-3.572, -1.61, 7.515], [-3.572, -12.311, 7.515], [-0.231, -6.961, 7.515], [-0.231, -1.61, 7.515], [-0.231, -12.311, 7.515], [-4.096, -9.641, 8.074], [-4.096, -4.29, 8.074], [-4.096, -14.991, 8.074], [-7.314, -9.641, 8.074], [-7.314, -4.29, 8.074], [-7.314, -14.991, 8.074], [-1.902, -5.363, 8.905], [-1.902, -0.012, 8.905], [-1.902, -10.713, 8.905], [-5.706, -7.611, 9.055], [-5.706, -2.26, 9.055], [-5.706, -12.962, 9.055], [-0.005, -7.893, 9.106], [-0.005, -2.542, 9.106], [-0.005, -13.243, 9.106], [-3.799, -7.893, 9.106], [-3.799, -2.542, 9.106], [-3.799, -13.243, 9.106], [-1.902, -8.418, 9.19], [-1.902, -3.068, 9.19], [-1.902, -13.769, 9.19], [-5.706, -10.606, 9.478], [-5.706, -5.256, 9.478], [-5.706, -15.957, 9.478], [-3.496, -6.468, 10.292], [-3.496, -1.117, 10.292], [-3.496, -11.818, 10.292], [-0.308, -6.468, 10.292], [-0.308, -1.117, 10.292], [-0.308, -11.818, 10.292], [-4.103, -9.139, 10.778], [-4.1, -3.783, 10.782], [-4.106, -14.488, 10.78], [-7.303, -9.138, 10.778], [-7.305, -3.784, 10.781], [-7.31, -14.489, 10.778], [-1.894, -7.945, 11.553], [-1.906, -2.592, 11.554], [-1.902, -13.297, 11.544], [-5.701, -5.743, 11.819], [-5.708, -0.4, 11.817], [-5.702, -11.11, 11.813], [-7.591, -10.582, 11.941], [-7.591, -5.226, 11.947], [-7.601, -15.935, 11.94], [-3.814, -10.582, 11.939], [-3.809, -5.226, 11.947], [-3.82, -15.934, 11.943], [-1.898, -10.294, 11.998], [-1.897, -4.934, 12.007], [-1.906, -15.643, 12.0], [-5.698, -8.023, 12.122], [-5.705, -2.679, 12.136], [-5.711, -13.384, 12.127], [-3.488, -6.978, 12.957], [-3.499, -1.629, 12.975], [-3.49, -12.34, 12.966], [-0.299, -6.975, 12.961], [-0.309, -1.635, 12.964], [-0.311, -12.345, 12.959], [-4.058, -9.676, 13.552], [-4.059, -4.315, 13.561], [-4.068, -15.022, 13.558], [-7.332, -9.674, 13.548], [-7.341, -4.315, 13.564], [-7.36, -15.023, 13.554], [-1.881, -5.288, 14.437], [-1.915, -15.998, 14.425], [-1.903, -10.647, 14.416], [-5.686, -7.782, 14.519], [-5.708, -2.424, 14.544], [-5.713, -13.152, 14.542], [-0.054, -7.832, 14.554], [-0.079, -2.475, 14.567], [-0.082, -13.19, 14.558], [-3.706, -7.838, 14.551], [-3.739, -2.476, 14.577], [-3.735, -13.186, 14.559], [-1.884, -8.433, 14.795], [-1.899, -3.063, 14.829], [-1.913, -13.786, 14.859], [-5.704, -10.738, 14.893], [-5.683, -5.39, 14.889], [-5.722, -16.072, 14.894], [-3.597, -6.384, 15.585], [-3.638, -1.01, 15.596], [-3.658, -11.708, 15.564], [-0.137, -6.387, 15.59], [-0.165, -0.996, 15.57], [-0.174, -11.705, 15.543], [-10.118, -2.13, 17.739], [-8.168, -0.091, 17.75], [-10.117, -6.09, 17.765], [-8.18, -4.083, 17.76], [-6.265, -2.119, 17.772], [-11.974, -0.048, 17.791], [-10.132, -10.087, 17.817], [-8.208, -8.133, 17.763], [-6.335, -6.104, 17.873], [-12.037, -4.112, 17.767], [-10.056, -14.121, 17.737], [-8.162, -12.091, 17.785], [-6.277, -10.064, 17.877], [-12.03, -8.105, 17.754], [-6.279, -14.143, 17.734], [-12.002, -12.135, 17.784], [-11.987, -2.075, 19.925], [-10.068, -0.083, 19.901], [-11.995, -6.102, 19.938], [-10.102, -4.088, 19.893], [-8.201, -2.086, 19.906], [-6.286, -0.094, 19.916], [-11.989, -10.122, 19.956], [-10.104, -8.099, 19.91], [-8.235, -6.097, 19.936], [-6.298, -4.091, 19.946], [-11.982, -14.129, 19.906], [-10.079, -12.132, 19.914], [-8.208, -10.118, 19.939], [-6.303, -8.088, 19.958], [-8.179, -14.128, 19.887], [-6.28, -12.127, 19.929], [-10.093, -2.089, 22.09], [-8.191, -0.083, 22.09], [-10.093, -6.102, 22.09], [-8.191, -4.096, 22.09], [-6.29, -2.089, 22.09], [-11.995, -0.083, 22.09], [-10.093, -10.115, 22.09], [-8.191, -8.108, 22.09], [-6.29, -6.102, 22.09], [-11.995, -4.096, 22.09], [-10.093, -14.128, 22.09], [-8.191, -12.121, 22.09], [-6.29, -10.115, 22.09], [-11.995, -8.108, 22.09], [-6.29, -14.128, 22.09], [-11.995, -12.121, 22.09], [-11.995, -2.089, 24.128], [-10.093, -0.083, 24.128], [-11.995, -6.102, 24.128], [-10.093, -4.096, 24.128], [-8.192, -2.089, 24.128], [-6.29, -0.083, 24.128], [-11.995, -10.115, 24.128], [-10.093, -8.108, 24.128], [-8.192, -6.102, 24.128], [-6.29, -4.096, 24.128], [-11.995, -14.128, 24.128], [-10.093, -12.121, 24.128], [-8.192, -10.115, 24.128], [-6.29, -8.108, 24.128], [-8.192, -14.128, 24.128], [-6.29, -12.121, 24.128]]}, "run_times": ["search of a film's placings with PET-MAD (184 atoms): 93 s on 16 vCPUs (AMD EPYC).", "r²SCAN+rVV10 relaxation of a slab, 5 runs (64 to 184 atoms): 65 to 859 s each on 16 vCPUs (AMD EPYC, Intel Xeon).", "r²SCAN+rVV10 levels of a slab (184 atoms): 232 s on 16 vCPUs (AMD EPYC)."]}